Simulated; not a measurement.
{"formula": "CsTi2Cl7", "space_group": "P2_1/m", "property": "lattice thermal conductivity", "of": {"temperature_K": 600}, "method": {"name": "the phonons' Boltzmann equation with three-phonon, four-phonon and isotope scattering but none by spins, and wave-like tunnelling between branches, on forces from r²SCAN+U+rVV10", "program": "The DFT code, phono3py 4.13 and FourPhonon 1.3, with our own scripts for the force constants", "known_error": "In our test of r²SCAN near 300 K on 7 crystals with such strongly damped phonons, it was typically a factor of 1.4 from the measured value, and mostly too low. None of those was a metal or a magnet, or held hydrogen."}, "notes": ["The crystal is taken as perfectly ordered, and any mixing of its elements on one kind of site, as in a solid solution, would usually lower the conductivity, and greatly if their masses differ widely.", "The conductivity is a mean over directions, for the perfect lattice as it is at 0 K, whether or not that survives to this temperature.", "The force constants were fitted to the forces in 70 randomly displaced supercells, with Born charges found by perturbation theory with PBEsol+U, on the crystal as relaxed in that, with a U of 4 eV on Ti.", "The forces are those of the antiferromagnetic state that was calculated, at 0 K. Heat that the spins carry is left out, and so is their scattering of phonons. That scattering would lower the lattice's part, above all where the spins are disordered. In our test at 300 K, MnF₂, MnO and MnTe, and NiO and Fe₂O₃ with a U, came out at 0.7 to 1.4 times their measured conductivities, but Cr₂O₃ at 3.4 times.", "The strongest bonds set the cubic forces' share, which says little of a loosely held atom.", "The carriers' medians are weighted by the heat that each mode carries, and that of the free path needn't be the product of the other two. These medians follow whichever modes still carry the heat, so more scattering can raise them.", "The carriers' speed along a direction is only its part that way, and the figures that name no direction are of the mean.", "Branches are counted from the lowest at each wavevector.", "The phonons' mesh has 315 wavevectors, and a listed mode's share of the heat is that of all its equivalent wavevectors together. The modes nearest Γ also stand for the longer waves that the mesh misses, so their shares, and those of the lowest frequencies, depend on the mesh. The four-phonon rates are sampled at random, so the lifetime and share of a mode that is scattered mostly that way can be far off.", "Tunnelling between branches is in the conductivity, and is left out of the shares of the heat and of the medians.", "An element's sites are numbered in the order in which the structure lists them.", "The heat capacity and the diffusivity too are the vibrations' alone.", "Wavevectors q are in the reciprocal axes of the conventional cell.", "The remaining notes are on the crystal's structure and ground state.", "In our tests on five chlorides and bromides, the gap in r²SCAN with a U was up to 1.5 eV too narrow.", "r²SCAN+U+rVV10 can choose the wrong magnetic order, or give one to a crystal that really has none.", "A U can give moments to a compound with one d electron that really has none, as it does the metal SrVO₃, and VO₂, whose ions really pair."], "caution": "Some of these results are doubtful; see the notes after them.", "structure": {"cell": {"a": 6.27, "b": 11.711, "c": 7.209, "beta": 90.96}, "sites": [["Cs", "2e", 0.0585, 0.25, 0.3627], ["Ti", "4f", 0.4054, 0.1102, 0.8546], ["Cl", "2e", 0.1062, 0.25, 0.8644], ["Cl", "2e", 0.5621, 0.25, 0.6363], ["Cl", "2e", 0.5544, 0.25, 0.0891], ["Cl", "4f", 0.2503, 0.004, 0.6264], ["Cl", "4f", 0.2647, 0.5006, 0.1132]], "relaxed_in": "r²SCAN+U+rVV10 (U = 1.4 eV on Ti)", "starting_structure": "a calculated one from the Materials Project"}, "values": {"conductivity_W_per_m_K": 0.48, "conductivity_by_axis_W_per_m_K": {"a": 0.29, "b": 0.79, "c": 0.37}, "principal_conductivities_W_per_m_K": [0.26, 0.39, 0.79], "isotopically_pure_conductivity_W_per_m_K": 0.49, "conductivity_in_100_nm_grains_W_per_m_K": 0.46, "conductivity_by_axis_within_one_100_nm_grain_W_per_m_K": {"a": 0.27, "b": 0.76, "c": 0.35}, "frequency_below_which_heat_is_carried_in_100_nm_grains_cm-1": {"50%": 35, "90%": 299}, "percent_of_heat_by_the_lowest_three_branches_in_100_nm_grains": 55, "lattice_thermal_diffusivity_mm2_per_s": 0.32, "isochoric_heat_capacity_MJ_per_m3_K": 1.53, "heat_carriers": {"median_free_path_nm": 3.5, "median_speed_km_per_s": 1.6, "median_lifetime_ps": 2.4, "percent_of_heat_capacity_that_carries_half_the_heat": 1.5}, "heat_carriers_along_the_best_direction": {"median_speed_km_per_s": 1.3, "median_lifetime_ps": 1.1, "percent_of_heat_capacity_that_carries_half_the_heat": 2.5}, "heat_carriers_along_the_worst_direction": {"median_speed_km_per_s": 1.1, "median_lifetime_ps": 3.5, "percent_of_heat_capacity_that_carries_half_the_heat": 0.35}, "frequency_below_which_heat_is_carried_cm-1": {"50%": 32, "90%": 295}, "percent_of_heat_by_frequency_cm-1": {"0 to 50": 65, "50 to 100": 10, "100 to 150": 4, "150 to 200": 3, "200 to 250": 0, "250 to 300": 9, "300 to 350": 6, "over 350": 3}, "percent_of_heat_by_branch": {"1": 18, "2": 20, "3": 20, "4": 4, "5": 3, "6": 1, "7 to 60": 35}, "modes_that_carry_the_most_heat": [{"branch": 3, "at": "q = (0, 1/5, 0)", "equivalent_wavevectors": 2, "frequency_cm-1": 22, "speed_km_per_s": 3.6, "lifetime_ps": 8.5, "percent_of_heat": 3.2}, {"branch": 3, "at": "q = (0, 1/5, 1/7)", "equivalent_wavevectors": 4, "frequency_cm-1": 28, "speed_km_per_s": 3.1, "lifetime_ps": 4.4, "percent_of_heat": 2.3}, {"branch": 3, "at": "q = (1/9, 0, 0)", "equivalent_wavevectors": 2, "frequency_cm-1": 17, "speed_km_per_s": 2.9, "lifetime_ps": 8.8, "percent_of_heat": 2.2}, {"branch": 3, "at": "q = (1/9, 1/5, 0)", "equivalent_wavevectors": 4, "frequency_cm-1": 26, "speed_km_per_s": 3.1, "lifetime_ps": 4.0, "percent_of_heat": 2.0}, {"branch": 3, "at": "q = (0, 0, 1/7)", "equivalent_wavevectors": 2, "frequency_cm-1": 20, "speed_km_per_s": 2.9, "lifetime_ps": 6.2, "percent_of_heat": 1.8}, {"branch": 2, "at": "q = (0, 1/5, 0)", "equivalent_wavevectors": 2, "frequency_cm-1": 10, "speed_km_per_s": 1.8, "lifetime_ps": 18, "percent_of_heat": 1.7}, {"branch": 2, "at": "q = (1/9, 1/5, 0)", "equivalent_wavevectors": 4, "frequency_cm-1": 17, "speed_km_per_s": 2.0, "lifetime_ps": 8.0, "percent_of_heat": 1.6}, {"branch": 2, "at": "q = (0, 1/5, 1/7)", "equivalent_wavevectors": 4, "frequency_cm-1": 18, "speed_km_per_s": 1.9, "lifetime_ps": 7.2, "percent_of_heat": 1.5}], "heat_capacity_weighted_anharmonic_linewidth_percent_of_frequency": 7.9, "that_linewidth_without_four_phonon_scattering_percent": 5.1, "cubic_forces_at_classical_thermal_displacements_percent_of_harmonic": 30, "four_phonon_percent_of_heat_carrying_phonons_scattering": 24, "tunnelling_percent_of_conductivity": 40}, "ground_state": {"method": "r²SCAN+U+rVV10", "program": "dft", "energy_above_hull_meV_per_atom": 7, "magnetic_order": "antiferromagnetic"}, "notes_on_the_results": {"notes": ["The direction of the lowest principal value lies 26° from a.", "The conductivity would be 21% higher without four-phonon scattering, and unchanged in the relaxation-time approximation.", "Our own correction for the longest sound waves, which phono3py's mesh samples poorly, gives 7% of the conductivity.", "The grains' walls are taken to scatter every phonon. The conductivity in grains includes 0.19 W/(m K) of tunnelling, which was calculated again with the walls' scattering added to the modes' widths. The values by axis within one grain include tunnelling.", "Tunnelling isn't calculated again for the mean values without four-phonon scattering and with one isotope of each element, but is held at 0.19 W/(m K).", "By the fitted force constants, the lowest optical mode at Γ is 42 cm⁻¹, with 76% of its kinetic energy on Cl (36% on Cl5 and 30% on Cl4) and 15% on Ti; and the lowest mode of the waves that double the cell, at q = (0, 1/2, 0), is 23 cm⁻¹, moving the atoms mostly along c, with 49% of its kinetic energy on Cl (16% on Cl4 and 14% on Cl5), 35% on Cs and 17% on Ti. Under 40 cm⁻¹ the fit can be off by tens of cm⁻¹, and can hide a weak instability. A mode can be low because its atoms are heavy, so these shares needn't show which atom is held most loosely.", "At 600 K its phonons are strongly damped. Heat then also shifts their frequencies, which is left out, and can change the value by a third or more.", "A separate calculation of its harmonic spectrum, by frozen waves, found no imaginary mode at its own wavevectors.", "The remaining notes are on the crystal's structure and ground state.", "The crystal lies 7 meV per atom above another structure of this formula, a measured one (COD 1540763) in space group P2/c."]}, "run_times": {"this_property": ["Drawing of randomly displaced supercells: 1 s on 4 vCPUs (AMD EPYC).", "r²SCAN+U+rVV10 single point, 74 runs (spin-polarised): from 45 s (60 atoms, 6 k-points) to 6.9 min (100 atoms, 2×2×2 k-mesh) on 16 vCPUs, summing to 2.6 h.", "PBEsol+U single point, 4 runs (20 atoms, spin-polarised): from 23 s (12 k-points, light settings) to 39 s (16 k-points) on 4 vCPUs (Intel Xeon), summing to 2.0 min.", "PBEsol+U single point (20 atoms, 72 k-points, spin-polarised): 32 s on 16 vCPUs (Intel Xeon).", "PBEsol+U search for the lowest filling of the orbitals, 2 runs (20 atoms, 6 k-points, spin-polarised, light settings): 25 s to 1.8 min each on 4 vCPUs (Intel Xeon).", "PBEsol+U relaxation (20 atoms, 16 k-points, spin-polarised, 6 steps): 42 s on 16 vCPUs (Intel Xeon).", "PBEsol+U single point with band energies, 3 runs (20 atoms, 72 k-points, spin-polarised): from 30 s (bands at 17 k-points) to 1.7 min (bands at 42 k-points) on 16 vCPUs (Intel Xeon), summing to 2.8 min.", "PBEsol+U DFPT permittivity and Born charges with their ground state (20 atoms, 36 k-points, 144-point k-mesh for the field's response in a reduced basis, spin-polarised): 4.4 min on 16 vCPUs (Intel Xeon).", "phono3py and FourPhonon, phonon Boltzmann transport with three-phonon scattering and randomly sampled four-phonon processes, after a fit of force constants to given forces (20 atoms, 315 three-phonon q-points): 5.6 min on 16 vCPUs (AMD EPYC).", "Together these used 45 vCPU-hours."]}}